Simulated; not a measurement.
{"formula": "HgHI", "space_group": "C2", "property": "Bader charges", "method": {"name": "r²SCAN+rVV10, with Bader's analysis of the density", "program": "our DFT code", "known_error": "In our tests on over 100 crystals, our DFT code's and VASP's mean charges of an element differed by 0.01 e in the median, and by about 0.3 e at most, in perchlorates, where our DFT code's match a calculation with all the electrons."}, "notes": ["A Bader charge is not an oxidation state: in a salt it's usually smaller, and in an alloy it also counts how the atoms share the space.", "Our own script averages the atoms' charges, and gives any maximum of the density on a bond between two like atoms of a non-metal or metalloid to those atoms.", "The values leave out spin–orbit coupling.", "The remaining notes are on the crystal's structure and ground state.", "The gap in r²SCAN+rVV10 is typically 20 to 30% too narrow, by our tests.", "With spin–orbit coupling a gap in r²SCAN+rVV10 is usually too narrow, so it needn't be nearer the real one than the gap without."], "structure": {"cell": {"a": 4.304, "b": 7.372, "c": 11.262, "beta": 91.26}, "sites": [["Hg", "4c", 0.0689, 0, 0.3874], ["H", "4c", 0.0739, 0.0036, 0.0178], ["I", "4c", 0.0142, 0.6635, 0.2364]], "relaxed_in": "r²SCAN+rVV10", "starting_structure": "a calculated one from the Open Quantum Materials Database"}, "values": {"mean_charges_e": {"Hg": 0.28, "H": -0.01, "I": -0.27}, "mean_basin_volumes_Å3": {"Hg": 30.2, "H": 9.8, "I": 45.0}}, "ground_state": {"method": "r²SCAN+rVV10", "program": "our DFT code", "energy_above_hull_meV_per_atom": 41, "magnetic_order": "none"}, "notes_on_the_results": {"notes": ["The basins leave out 5% of the cell, where the density is under 0.001 electrons per bohr³.", "The remaining notes are on the crystal's structure and ground state.", "The crystal's relaxation began in space group P1 with 6 atoms in the primitive cell, and ended within 0.03 Å of the higher symmetry of space group C2."]}, "run_times": {"this_property": ["Our DFT code, r²SCAN+rVV10 single point with Bader charges (6 atoms, 243 k-points): 11 s on 16 vCPUs (Intel Xeon)."]}}